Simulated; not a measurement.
{"material": "amorphous SiO₂/largely crystalline HfO₂ with an oxide layer of 75% Y and 25% Sr", "family": "dipole layers between amorphous silica and largely crystalline hafnia", "design": {"dopant": "Sr", "codopant": "Y", "share": 75}, "added_cations_1e14_per_cm2": {"Sr": 1.81, "Y": 5.44}, "method": "Learned potentials made this structure. NEP89 quenched the two films, and PET-MAD relaxed them, and then, with every mass set to 25 u, melted the middle of the stack at 5000 K, held it at 3200 K for 4.5 ps, cooled it to 1400 K in 9 ps and then to 100 K, and relaxed it. r²SCAN at 500 eV (PAW, Γ point, dipole correction) then relaxed it for up to 12 steps, towards 0.12 eV/Å. Atoms tagged 0 stayed where the potentials put them, and those tagged 2 moved as one body. The undoped stacks' and crystalline oxides' values were calculated beforehand in the DFT code, with the same PAW files. A threshold shift is the vacuum step of a blank, which is the same stack with a layer of HfO₂, less this stack's.", "check_against_measurements": "This method missed its check: for six elements, differences between mean shifts were 0.32 V off, where 0.25 was allowed and predicting no change gives 0.44. That supports a large change's direction, and not its size. The other quantities are unchecked. Measured with Sr alone, in other stacks: the most negative of five caps of unknown dose (Kirsch et al., Applied Physics Letters, 2008), whose shifts were 0.25 to 0.6 V in size (Sivasubramani et al., VLSI Symposium 2007). Measured with Y alone, in other stacks: −0.14 V for 0.1 nm of its oxide, and −0.22 V for 0.7 nm (Zheng et al., IEEE Transactions on Electron Devices, 2022).", "limits": "There is no silicon channel, gate metal or fixed charge, and the layer was put at the interface by hand. The potentials have no explicit long-range electrostatics. PET-MAD's energies favour large dipoles more than r²SCAN's do, so it probably exaggerates differences between layers. The slab's free faces can set its gap. The melt's height is fixed by an assumed volume for each oxide, which the added thickness mostly repeats.", "note": "This is one small glass. Its step scatters from glass to glass by 0.6 to 1.2 V, depending on the layer, so only the mean of many is a prediction. A state's shares are as the DFT code divides it among the atoms, and another division would give other shares.", "zero_of_the_shifts": "The blank only adds HfO₂ to HfO₂, which should shift nothing, yet its vacuum step lies 0.26 ± 0.05 V from that of the stack with no layer, for an unknown cause. So the zero of these shifts is unsure by about that much, and those from the blank were mostly more negative than the measured ones.", "threshold_shift_of_all_cells_V": {"mean": -0.587, "standard_error": 0.08, "cells": 128, "mean_from_the_stack_with_no_layer": -0.322}, "r2SCAN": {"vacuum_step_hafnia_less_silica_eV": 1.297, "slab_gap_eV": 2.975, "highest_filled_state_shares": {"O": 0.95, "Si": 0.0, "Hf": 0.05, "Y": 0.0, "Sr": 0.0}, "lowest_empty_state_shares": {"O": 0.7, "Si": 0.28, "Hf": 0.0, "Y": 0.0, "Sr": 0.01}, "threshold_shift_V": -2.573, "largest_force_left_eV_per_angstrom": 0.097, "dopants": {"Sr": {"effective_coordination_number": 5.05, "oxygen_bond_angstrom": 2.49, "share_of_its_oxygens_on_Si": 0.69, "share_of_its_oxygens_on_Hf": 0.31}, "Y": {"effective_coordination_number": 4.73, "oxygen_bond_angstrom": 2.209, "share_of_its_oxygens_on_Si": 0.35, "share_of_its_oxygens_on_Hf": 0.6}}, "Si_O_Si_bridges": 44, "oxygens_on_one_Si": 8, "O_O_bonds": 0}, "structure_from_the_learned_potentials": {"cell_angstrom": [10.5, 10.5, 29.0], "elements": "O O O O O O Si O Si Si Si O O O O O Si Si Si O O O O O O Si Si Si O O O Si O O O O Si O O O O Si O O O O Si Si O O Si Si O O Si O O O O O Si Si Si Si O O O Si O O O Si O O Hf O O Hf Hf Hf O O O Hf O O O O Hf O O O Hf O O Hf O O O O Hf O Hf O O Hf O O O O O O Hf Hf Hf O Hf Hf O O O Hf Hf O Hf O O O Hf O Hf O O O O O O O O Hf Hf O O Hf O Y O Sr O Y O Sr Y O O Y Y O O Y O O O", "tags": "0100011001001011101011011001110111101000011011110111000011000001101010102222111211211221221221212221112212222111221111111222111212112121212222111111111111111111111", "positions_angstrom": [[2.609, 7.785, 8.137], [7.731, 7.115, 9.598], [5.663, 5.964, 8.354], [4.306, 8.141, 6.189], [8.296, 1.01, 6.026], [8.34, 8.624, 11.672], [7.639, 3.594, 13.055], [8.242, 5.737, 7.349], [5.286, 4.387, 8.288], [0.033, 4.196, 12.734], [10.488, 8.053, 6.303], [6.395, 3.799, 7.279], [0.018, 7.717, 12.752], [2.153, 3.563, 5.569], [5.442, 3.657, 9.726], [1.242, 9.735, 9.383], [1.074, 6.866, 11.907], [8.825, 5.439, 5.863], [1.242, 8.154, 8.96], [3.838, 4.085, 7.626], [5.272, 1.045, 10.311], [4.414, 8.165, 14.26], [0.274, 1.742, 5.859], [6.619, 2.793, 11.996], [1.108, 0.83, 14.09], [6.728, 1.001, 6.356], [0.624, 3.317, 6.103], [1.406, 0.225, 12.659], [1.408, 7.446, 10.401], [0.237, 2.029, 9.868], [6.477, 1.127, 7.984], [5.985, 0.153, 9.12], [10.468, 4.55, 14.285], [7.169, 9.755, 9.697], [4.012, 2.876, 11.805], [6.797, 8.0, 7.373], [1.292, 2.905, 8.899], [1.538, 8.068, 5.785], [9.853, 0.628, 8.054], [2.889, 5.972, 6.114], [6.051, 10.086, 5.932], [2.894, 8.21, 13.774], [1.909, 1.5, 8.256], [4.785, 4.361, 5.209], [2.193, 1.087, 11.485], [2.279, 3.526, 10.017], [2.432, 2.717, 11.458], [0.653, 0.696, 8.985], [9.567, 6.902, 5.565], [9.069, 3.708, 12.216], [9.528, 9.003, 12.674], [7.183, 8.338, 10.576], [9.976, 4.324, 5.534], [4.895, 9.647, 8.254], [7.15, 6.618, 8.166], [6.222, 2.207, 5.372], [1.87, 8.264, 15.0], [2.488, 6.926, 12.763], [7.487, 4.775, 5.1], [0.604, 3.731, 7.658], [3.409, 4.463, 6.092], [5.507, 8.925, 6.935], [6.265, 3.812, 5.658], [5.387, 2.612, 10.967], [2.559, 9.502, 12.77], [0.049, 7.833, 7.955], [8.792, 1.775, 18.126], [2.859, 7.511, 6.554], [5.72, 8.104, 11.112], [9.984, 9.557, 5.954], [8.074, 2.737, 14.392], [9.77, 0.587, 6.447], [8.778, 3.559, 21.886], [1.785, 8.81, 21.893], [7.028, 10.224, 22.371], [3.528, 1.164, 23.9], [0.03, 4.703, 20.2], [3.541, 0.685, 18.499], [1.764, 3.312, 19.682], [5.28, 2.311, 23.474], [1.68, 4.593, 18.082], [5.231, 4.566, 18.39], [3.534, 8.855, 23.851], [10.499, 0.627, 18.577], [6.943, 7.363, 20.116], [1.782, 6.088, 22.083], [7.031, 6.414, 23.895], [3.882, 5.836, 16.291], [7.03, 4.973, 22.37], [1.781, 3.56, 21.889], [5.309, 7.11, 18.189], [5.283, 3.557, 21.887], [3.53, 10.223, 22.374], [7.002, 5.4, 16.544], [8.78, 8.808, 21.889], [6.895, 5.864, 18.544], [0.032, 6.414, 23.898], [5.279, 0.836, 22.086], [7.031, 1.165, 23.896], [7.082, 2.145, 19.974], [0.023, 5.95, 18.498], [3.476, 2.17, 19.954], [8.779, 2.311, 23.471], [3.532, 3.606, 23.845], [3.515, 7.384, 19.911], [1.782, 7.559, 23.475], [1.781, 0.838, 22.085], [0.03, 1.166, 23.898], [3.532, 6.412, 23.896], [7.149, 0.273, 16.324], [8.975, 4.458, 18.096], [3.414, 4.692, 20.175], [0.03, 10.225, 22.374], [3.531, 4.973, 22.369], [8.684, 8.431, 19.875], [8.678, 9.651, 18.304], [5.264, 3.194, 19.788], [3.567, 5.893, 18.354], [7.126, 4.659, 20.194], [0.015, 7.404, 19.961], [5.356, 9.746, 18.215], [5.281, 7.56, 23.471], [1.78, 2.311, 23.473], [0.03, 8.856, 23.849], [5.256, 8.473, 19.788], [3.537, 9.935, 20.174], [5.302, 1.76, 18.274], [8.78, 0.835, 22.083], [1.785, 8.464, 19.726], [5.279, 8.808, 21.886], [7.05, 0.655, 18.514], [7.012, 9.946, 20.236], [5.281, 6.085, 22.081], [0.025, 2.162, 19.987], [7.028, 8.857, 23.846], [1.73, 1.75, 18.151], [7.03, 3.608, 23.847], [1.754, 9.774, 18.194], [0.028, 3.607, 23.844], [0.03, 4.975, 22.371], [8.781, 7.56, 23.474], [8.781, 6.087, 22.083], [0.025, 9.93, 20.225], [8.809, 3.249, 19.732], [1.757, 7.07, 18.116], [5.69, 6.224, 15.078], [0.004, 10.168, 12.02], [3.743, 9.07, 10.626], [10.214, 0.028, 16.531], [8.818, 0.856, 15.146], [6.884, 7.948, 15.666], [1.673, 5.83, 15.528], [8.834, 8.307, 16.422], [10.03, 6.357, 16.391], [3.685, 0.304, 16.423], [5.424, 9.519, 16.026], [1.733, 10.23, 15.917], [7.046, 4.957, 13.678], [1.364, 3.246, 12.525], [8.775, 4.577, 15.843], [9.039, 9.407, 14.147], [0.478, 5.412, 11.722], [8.627, 7.057, 18.311]]}, "structure_after_r2SCAN": {"cell_angstrom": [10.5, 10.5, 29.0], "elements": "O O O O O O Si O Si Si Si O O O O O Si Si Si O O O O O O Si Si Si O O O Si O O O O Si O O O O Si O O O O Si Si O O Si Si O O Si O O O O O Si Si Si Si O O O Si O O O Si O O Hf O O Hf Hf Hf O O O Hf O O O O Hf O O O Hf O O Hf O O O O Hf O Hf O O Hf O O O O O O Hf Hf Hf O Hf Hf O O O Hf Hf O Hf O O O Hf O Hf O O O O O O O O Hf Hf O O Hf O Y O Sr O Y O Sr Y O O Y Y O O Y O O O", "tags": "0100011001001011101011011001110111101000011011110111000011000001101010102222111211211221221221212221112212222111221111111222111212112121212222111111111111111111111", "positions_angstrom": [[2.609, 7.785, 8.137], [7.735, 7.106, 9.59], [5.663, 5.964, 8.354], [4.306, 8.141, 6.189], [8.296, 1.01, 6.026], [8.236, 8.639, 11.676], [7.674, 3.347, 12.948], [8.242, 5.737, 7.349], [5.286, 4.387, 8.288], [-0.036, 4.078, 12.565], [10.488, 8.053, 6.303], [6.395, 3.799, 7.279], [-0.136, 7.589, 12.658], [2.153, 3.563, 5.569], [5.422, 3.622, 9.707], [1.246, 9.723, 9.363], [0.93, 6.739, 11.829], [8.825, 5.439, 5.863], [1.238, 8.137, 8.964], [3.838, 4.085, 7.626], [5.217, 0.987, 10.259], [4.326, 7.863, 14.095], [0.274, 1.742, 5.859], [6.616, 2.596, 11.905], [1.159, 0.774, 14.018], [6.728, 1.001, 6.356], [0.624, 3.317, 6.103], [1.377, 0.109, 12.617], [1.341, 7.403, 10.374], [0.25, 2.013, 9.862], [6.477, 1.127, 7.984], [5.998, 0.124, 9.103], [10.359, 4.484, 14.088], [7.216, 9.75, 9.628], [4.003, 2.791, 11.78], [6.797, 8.0, 7.373], [1.296, 2.888, 8.89], [1.538, 8.068, 5.785], [9.853, 0.628, 8.054], [2.889, 5.972, 6.114], [6.051, 10.086, 5.932], [2.794, 7.992, 13.688], [1.895, 1.486, 8.222], [4.785, 4.361, 5.209], [2.193, 0.983, 11.442], [2.318, 3.464, 9.986], [2.428, 2.626, 11.425], [0.657, 0.682, 8.98], [9.567, 6.902, 5.565], [9.052, 3.473, 12.038], [9.458, 8.948, 12.664], [7.156, 8.348, 10.532], [9.976, 4.324, 5.534], [4.895, 9.647, 8.254], [7.15, 6.618, 8.166], [6.222, 2.207, 5.372], [1.795, 8.074, 14.924], [2.324, 6.725, 12.696], [7.487, 4.775, 5.1], [0.604, 3.731, 7.658], [3.409, 4.463, 6.092], [5.507, 8.925, 6.935], [6.265, 3.812, 5.658], [5.36, 2.539, 10.922], [2.483, 9.336, 12.719], [0.049, 7.833, 7.955], [8.676, 1.387, 17.812], [2.859, 7.511, 6.554], [5.654, 8.144, 10.955], [9.984, 9.557, 5.954], [8.109, 2.47, 14.257], [9.77, 0.587, 6.447], [8.658, 3.118, 21.724], [1.665, 8.369, 21.731], [6.908, 9.783, 22.209], [3.408, 0.723, 23.738], [-0.086, 4.288, 20.023], [3.451, 0.28, 18.382], [1.652, 2.907, 19.505], [5.16, 1.87, 23.312], [1.588, 4.208, 17.913], [5.13, 4.195, 18.244], [3.414, 8.414, 23.689], [10.4, 0.201, 18.435], [6.832, 6.941, 19.963], [1.661, 5.647, 21.921], [6.911, 5.974, 23.733], [3.807, 5.492, 16.127], [6.91, 4.533, 22.208], [1.661, 3.12, 21.727], [5.213, 6.755, 17.998], [5.163, 3.116, 21.725], [3.409, 9.782, 22.212], [6.873, 5.02, 16.39], [8.66, 8.367, 21.727], [6.788, 5.492, 18.39], [-0.089, 5.974, 23.736], [5.158, 0.396, 21.924], [6.91, 0.724, 23.734], [7.017, 1.739, 19.802], [-0.07, 5.573, 18.357], [3.35, 1.76, 19.796], [8.659, 1.871, 23.309], [3.411, 3.165, 23.683], [3.419, 6.949, 19.759], [1.662, 7.118, 23.313], [1.66, 0.397, 21.923], [-0.091, 0.725, 23.736], [3.412, 5.972, 23.734], [6.916, -0.094, 16.238], [8.896, 4.088, 17.899], [3.302, 4.264, 19.998], [-0.09, 9.784, 22.212], [3.41, 4.533, 22.207], [8.573, 8.026, 19.722], [8.559, 9.286, 18.166], [5.154, 2.808, 19.634], [3.47, 5.496, 18.212], [7.028, 4.244, 20.011], [-0.084, 7.0, 19.803], [5.233, 9.377, 18.119], [5.161, 7.119, 23.309], [1.66, 1.87, 23.311], [-0.091, 8.415, 23.687], [5.147, 8.058, 19.655], [3.424, 9.501, 20.032], [5.196, 1.385, 18.154], [8.66, 0.394, 21.921], [1.697, 8.057, 19.578], [5.158, 8.368, 21.724], [6.915, 0.253, 18.396], [6.895, 9.517, 20.085], [5.161, 5.645, 21.919], [-0.109, 1.751, 19.778], [6.908, 8.416, 23.684], [1.62, 1.351, 17.932], [6.91, 3.167, 23.685], [1.674, 9.398, 18.062], [-0.093, 3.166, 23.682], [-0.09, 4.534, 22.209], [8.661, 7.119, 23.312], [8.661, 5.646, 21.921], [-0.093, 9.504, 20.061], [8.704, 2.875, 19.543], [1.668, 6.686, 17.955], [5.606, 5.87, 14.944], [-0.02, 10.06, 11.971], [3.7, 9.203, 10.632], [10.139, -0.417, 16.424], [8.627, 0.696, 15.399], [6.853, 7.58, 15.481], [1.607, 5.604, 15.417], [8.796, 7.998, 16.272], [9.957, 6.077, 16.252], [3.655, -0.057, 16.308], [5.296, 9.048, 15.959], [1.667, 10.081, 15.809], [7.084, 4.707, 13.565], [1.348, 3.19, 12.443], [8.697, 4.366, 15.673], [8.988, 9.342, 14.128], [0.338, 5.297, 11.518], [8.523, 6.677, 18.153]]}, "run_times": ["melt and quench of 2 cells with the learned potential PET-MAD, 64 runs (163 atoms): 2,223 to 6,086 s each on 4 vCPUs (AMD EPYC, Intel Xeon).", "r²SCAN relaxation, 128 runs (163 atoms): 107 to 1,267 s each on 16 vCPUs (AMD EPYC, Intel Xeon).", "HSE06 single point, 4 runs (163 atoms): 440 to 743 s each on 16 vCPUs (AMD EPYC)."]}